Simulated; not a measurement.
{"formula": "Sr5ZnIn4", "space_group": "P4/mmm", "property": "Bader charges", "method": {"name": "r²SCAN, with Bader's analysis of the density", "program": "our DFT code", "known_error": "In our tests on over 100 crystals, our DFT code's and VASP's mean charges of an element differed by 0.01 e in the median, and by about 0.3 e at most, in perchlorates, where our DFT code's match a calculation with all the electrons."}, "notes": ["A Bader charge is not an oxidation state: in a salt it's usually smaller, and in an alloy it also counts how the atoms share the space.", "Our own script averages the atoms' charges, and gives any maximum of the density on a bond between two like atoms of a non-metal or metalloid to those atoms.", "Electrons between the atoms, as in an electride, count as an atom's unless the density has a maximum there."], "structure": {"cell": {"a": 4.019, "c": 20.211}, "sites": [["Sr", "1a", 0, 0, 0], ["Sr", "2g", 0, 0, 0.2026], ["Sr", "2g", 0, 0, 0.4055], ["Zn", "1d", 0.5, 0.5, 0.5], ["In", "2h", 0.5, 0.5, 0.101], ["In", "2h", 0.5, 0.5, 0.3039]], "relaxed_in": "r²SCAN", "starting_structure": "a calculated one from the Alexandria database"}, "values": {"mean_charges_e": {"Sr": 1.27, "Zn": -1.22, "In": -1.28}, "mean_basin_volumes_Å3": {"Sr": 22.0, "Zn": 38.4, "In": 44.6}}, "ground_state": {"method": "r²SCAN", "program": "our DFT code", "energy_above_hull_meV_per_atom": 34, "magnetic_order": "none"}, "run_times": {"this_property": ["Our DFT code, r²SCAN single point with Bader charges (10 atoms, 288 k-points): 31 s on 4 vCPUs (AMD EPYC)."]}}